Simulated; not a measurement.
{"formula": "FeNi9Si2", "space_group": "P4/mmm", "property": "Bader charges", "method": {"name": "r²SCAN, with Bader's analysis of the density", "program": "our DFT code", "known_error": "In our tests on over 100 crystals, our DFT code's and VASP's mean charges of an element differed by 0.01 e in the median, and by about 0.3 e at most, in perchlorates, where our DFT code's match a calculation with all the electrons."}, "notes": ["A Bader charge is not an oxidation state: in a salt it's usually smaller, and in an alloy it also counts how the atoms share the space.", "Our own script averages the atoms' charges, and gives any maximum of the density on a bond between two like atoms of a non-metal or metalloid to those atoms.", "Electrons between the atoms, as in an electride, count as an atom's unless the density has a maximum there.", "The remaining notes are on the crystal's structure and ground state.", "r²SCAN puts the magnetic metals Cr, Fe and Co too low in energy beside many of their compounds, so one that has been made can seem unstable, most of all where that element is among its competing phases.", "r²SCAN can give a metal moments that are too large, or that the real one lacks, and can choose the wrong order."], "caution": "The crystal's structure or ground state is in some doubt; see the notes after the results.", "values": {"mean_charges_e": {"Fe": 0.55, "Ni": -0.15, "Si": 0.42}, "mean_basin_volumes_Å3": {"Fe": 9.9, "Ni": 10.6, "Si": 10.9}}, "structure": {"cell": {"a": 3.49, "c": 10.41}, "sites": [["Fe", "1a", 0, 0, 0], ["Ni", "1c", 0.5, 0.5, 0], ["Ni", "2e", 0, 0.5, 0.5], ["Ni", "2h", 0.5, 0.5, 0.3356], ["Ni", "4i", 0, 0.5, 0.1694], ["Si", "2g", 0, 0, 0.3346]], "relaxed_in": "r²SCAN", "starting_structure": "a calculated one from the Alexandria database"}, "ground_state": {"method": "r²SCAN", "program": "our DFT code", "energy_above_hull_meV_per_atom": 15, "magnetic_order": "ferromagnetic", "kind_of_order_is_decided_in_this_method": false}, "notes_on_the_results": {"notes": ["The remaining notes are on the crystal's structure and ground state.", "The magnetic order is undecided, since the lowest states are too close to rank with confidence."]}, "run_times": {"this_property": ["Our DFT code, r²SCAN single point with Bader charges (12 atoms, 784 k-points, spin-polarised): 44 s on 16 vCPUs (AMD EPYC)."]}}